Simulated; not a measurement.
{"material": "amorphous Zr₆₅Ta₃₅ oxide", "nominal_atomic_percent": {"O": 68.5, "Ta": 11.02, "Zr": 20.47}, "how_its_cells_were_made": "The learned potential PET-MAD-S 1.6 cooled 6 melts of about 100 atoms (starting temperature 4200 to 4500 K) at 93 to 98 K/ps, with its pressure corrected to DFT's, to 45% of their starting temperature, and then to 300 K in a few ps. VASP, in r²SCAN+rVV10 without spin, then relaxed each glass's atoms and volume at 0 K. Springs kept the hot anions from pairing. So fast a quench leaves more disorder than a real glass has, and the composition may really crystallise or unmix.", "cells": 6, "density": {"method": "The volume that VASP's r²SCAN+rVV10 gave after the learned potential's quench.", "known_error": "It was 4% from the measured density (root mean square) in 45 oxide glasses and dense films.", "g_per_cm3": 6.49}, "thermal_conductivity": {"method": "Calculated by the harmonic theory of Allen and Feldman, in r²SCAN+rVV10 without spin, by our plane-wave PAW DFT code. That relaxed each cell's atoms again at its volume, to 0.003 eV/Å, and found its force constants by perturbation theory, at 500 eV and Γ. They were interpolated to 4×4×4 wavevectors, with the long-ranged forces of the Born charges. A mode's diffusivity sums its couplings to the others by the heat flux, and we gave that sum's delta function a Gaussian's standard deviation of 1.1 to 1.2 meV, which is four spacings of the lower half of the modes. The modes have Bose–Einstein statistics, and the structure is frozen at every temperature. Anharmonicity, the long free paths of sound waves, any electrons' heat and a film's interfaces are left out.", "known_error": "It usually reads low, and it failed its check on films. For about 55 bulk oxide glasses at room temperature, it gave a median 0.8 of the measured value, and 0.65 to 1.1 for eight in ten. About a quarter of those were measured as diffusivities, which we multiplied by our own heat capacities. For 19 oxide and nitride films the median was 0.8 too, but that range was 0.5 to 1.6, and it predicted the changes between one laboratory's films no better than assuming none. In–Zn and In–Ga–Zn oxides read 0.45 to 0.75, and no oxide of Hf or Zr could be checked. Other temperatures are nearly unchecked, and the cold values can be much lower still, as Si₃N₄'s was at 100 K.", "numerical_tests": "In tests on three to fourteen oxide cells each, other k-points, a higher cutoff or HSE06 moved the value at 300 K by under 2%. Twice the atoms moved Al₂O₃'s by 2%, and SiO₂'s by −1 ± 8%. VASP's force constants, with our own sum, agreed within 3% in two cells.", "at_300_k_w_per_m_k": 0.895, "its_standard_error_over_the_cells": 0.02, "by_cell_at_300_k_w_per_m_k": {"1": 0.865, "2": 0.935, "3": 0.903, "4": 0.951, "5": 0.84, "6": 0.874}, "thermal_diffusivity_at_300_k_mm2_per_s": 0.365, "by_temperature_w_per_m_k": {"100 K": 0.427, "150 K": 0.603, "200 K": 0.733, "250 K": 0.827, "300 K": 0.895, "400 K": 0.98, "500 K": 1.03, "600 K": 1.06}}, "minimum_thermal_conductivity": {"method": "Cahill and Pohl's formula, for comparison, with the speeds of sound from Voigt's averages of VASP's r²SCAN+rVV10 elastic constants. For those a learned potential proposed how the ions follow a strain.", "known_error": "For about 75 oxides and nitrides, the value at 300 K was a median 1.0 times the measured one, and 0.7 to 1.6 for eight in ten. Such cells' Young's moduli average about a fifth under the measured ones, so the speeds are probably a tenth low.", "longitudinal_and_transverse_speeds_km_per_s": [5.2, 2.73], "at_300_k_w_per_m_k": 0.97, "at_high_temperature_w_per_m_k": 1.1}, "thermodynamics": {"method": "Our harmonic sums over the same r²SCAN+rVV10 modes of our DFT code, at constant volume.", "known_error": "They weren't checked against measurements. They leave out anharmonicity, expansion, the glass transition and the configurational entropy.", "heat_capacity_j_per_g_k": {"100 K": 0.151, "150 K": 0.232, "200 K": 0.295, "250 K": 0.343, "300 K": 0.377, "400 K": 0.422, "500 K": 0.447, "600 K": 0.463}, "vibrational_entropy_at_300_k_j_per_k_and_mole_of_atoms": 19.2, "zero_point_energy_mev_per_atom": 69.7}, "vibrations": {"method": "Our sums over the same harmonic r²SCAN+rVV10 modes and Allen–Feldman diffusivities of our DFT code, with the cells pooled. A participation ratio is 1 where all atoms share a mode's energy equally.", "known_error": "They weren't checked against measurements. In four cells of various glasses, VASP's wavenumbers agreed within about 5 cm⁻¹ (root mean square). So small a cell describes the lowest band poorly, and overstates a localised mode's participation ratio.", "columns": ["per cent of the modes", "their mean diffusivity in mm²/s", "per cent of the conductivity at 300 K", "their mean participation ratio at Γ", "per cent of the infrared intensity at Γ, by the Born charges of every cell"], "by_wavenumber_per_cm": {"0 to 50": [1.6, 0.918, 5.2, 0.18, 0.1], "50 to 100": [6.5, 0.538, 12.7, 0.24, 0.7], "100 to 150": [8.5, 0.445, 13.5, 0.3, 1.5], "150 to 200": [8.8, 0.392, 11.9, 0.37, 3.6], "200 to 250": [8.9, 0.345, 10.1, 0.4, 7.2], "250 to 300": [8.7, 0.331, 9.2, 0.41, 10.3], "300 to 350": [8.0, 0.308, 7.4, 0.42, 13.1], "350 to 400": [7.3, 0.303, 6.3, 0.39, 9.9], "400 to 450": [7.2, 0.299, 5.7, 0.36, 11.1], "450 to 500": [6.6, 0.291, 4.6, 0.32, 10.6], "500 to 550": [5.7, 0.275, 3.5, 0.29, 7.1], "550 to 600": [5.1, 0.281, 2.9, 0.26, 6.9], "600 to 650": [4.1, 0.306, 2.3, 0.25, 6.3], "650 to 700": [3.2, 0.308, 1.6, 0.26, 3.1], "700 to 750": [2.8, 0.338, 1.4, 0.26, 2.4], "750 to 800": [2.4, 0.316, 1.0, 0.22, 2.0], "800 to 850": [2.2, 0.213, 0.5, 0.15, 2.0], "850 to 900": [1.4, 0.171, 0.2, 0.1, 1.2], "900 to 950": [0.7, 0.1, 0.1, 0.05, 0.7], "950 to 1000": [0.2, 0.019, 0.0, 0.05, 0.1]}}, "dielectric_response": {"method": "Perturbation theory in r²SCAN+rVV10 by our DFT code, on a shifted 2×2×2 mesh, with the ions' part from the harmonic modes at Γ. One soft mode can dominate that part in a cell, so these are medians over every cell.", "known_error": "These weren't themselves checked against measurements. In 356 oxide cells both constants were a median 2% above those of a method in VASP, whose static constant erred by about 25% against measured oxides. That one was 1.6 to 1.8 times too high for five of nine films with much La or Zr, and only 0.4 to 0.6 of the four highest measured constants, those of Nb₂O₅, SrTa₂O₆, LaLuO₃ and a bismuth borate.", "electronic_dielectric_constant": 4.61, "static_dielectric_constant": 22.4, "mean_born_charges_e": {"O": -2.55, "Ta": 5.98, "Zr": 5.3}}, "run_times": ["r²SCAN+rVV10 relaxation, perturbation theory with a field and Allen–Feldman sums in our DFT code, 6 runs (98 to 102 atoms): 501 to 610 s each on 16 vCPUs (AMD EPYC)."]}